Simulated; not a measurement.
{"step": "ScCp3* → ScCp2* + (Cp)*", "abbreviations": {"Cp": "cyclopentadienyl, C5H5"}, "face": "ScSi(010)", "about": "Part of a network of reactions for the thermal atomic layer deposition of ScSi on itself. The slab was cut from the crystal at rev-vdW-DF2's lattice (a = 3.975, b = 9.870, c = 3.658 Å), and is 7.6 Å thick, with its lowest 50% of atoms held and Sc and Si outermost. In rev-vdW-DF2 it had the lowest surface energy of 26 endings of 9 low-index faces that aren't polar, each in its smallest cell, at chemical potentials midway between those of the film's equilibria with its two neighbouring solids. In rev-vdW-DF2's tests of this slab with Cl, CO and an adatom, a finer k-mesh than the energies' moved an energy of adsorption by up to 0.01 eV (0.6%), a wider cell (where the site was the same) by 0.007 eV (0.3%), and more held layers by 0.02 eV (1.1%), where the percentages are of those energies' mean size. Its low work function can bring the program's warning of density in the vacuum, but 7.5 Å more vacuum moved the energies of HN(CH₃)₂, CH₃ and Br by at most 0.001 eV (0.1% of their binding).", "method": "Plane-wave PAW DFT in our DFT code. rev-vdW-DF2 made the structures and vibrations, from starts that learned potentials proposed, and r²SCAN+rVV10, optB88-vdW and RPBE are single points on those structures. optB88-vdW is close kin to rev-vdW-DF2, so their agreement shows little, and RPBE has no dispersion, so it binds large fragments too weakly. A star marks what is adsorbed. Each fragment is alone in its cell on a clean face, where a film that grows is crowded and rough. Energies are electronic, with no zero-point energy unless they say so. The slab is Sc44Si44, with its lowest 44 atoms held, in a cell of 1.60 nm² by 27.5 Å, with a dipole correction. Its k-mesh is 2×2 shifted for structures and 2×2 shifted for energies, which are extrapolated from a Gaussian smearing of 0.2 eV. Each energy had a search for lower electronic states. rev-vdW-DF2's also tested for a magnet, and the other methods have spin only where it found one. Wavenumbers are with the slab held still, so by the reduced mass the stretch of a bond to one of its atoms is too low, by up to about half where that atom is much the lighter. Reactants and products are each at their lowest found, and apart, from runs that aren't among those timed here. For a metal complex that any cycle doses, a whole silane, H2, O2, O3 and N2O, that is only among the forms in which it lands from the gas. Free molecules and solids were relaxed in rev-vdW-DF2 too, in cells and meshes of their own, and each method has one cutoff for them and the slab. Atoms count as bonded within 1.22 times the sum of their covalent radii plus 0.1 Å, and hollows of different stacking aren't told apart.", "search": "The learned potential PET-MAD began 32 scans, and refined the lowest, which it also tried at 24 other places. Another learned potential climbed from 32 copies of the lowest tops. DFT tried 3 of the lowest paths, and a lower one may exist. Moves between sites and conformers are taken to be faster than the step. One calculator jumped between all these structures, which is the likely cause of any warning on its trajectory's energy.", "known_errors": ["Against 15 barriers of small molecules on Ru, Rh, Ir and NiAl, derived from measurements (three are those of functionals that match molecular beams, one of them RPBE), the mean absolute error was 0.41 eV (46% of the mean size) in rev-vdW-DF2, 0.50 (55%) in r²SCAN+rVV10, 0.35 (39%) in optB88-vdW and 0.16 (18%) in RPBE. On average rev-vdW-DF2 put the 7 from the gas 0.56 eV (77%) too low, the 5 splittings on the surface 0.29 eV (31%) too low and the 3 recombinations 0.28 eV (22%) too high. In rev-vdW-DF2, 29 differences between them of over 0.2 eV (0.87 on average) were 58% off, and 86% had the right sign. So rev-vdW-DF2 missed our pass mark (0.2 eV and 25%, with differences under 50% off and 85% right in sign). RPBE met it. Trends between faces are barely tested. No measured case had a halogen, a precursor or a large ligand, or was on Mo or a silicide.", "In all 26 whole reactions that were checked against tabulated enthalpies (of metal halides, carbonyls and RuO₄), all four methods put the way from the gaseous precursor to the film too far uphill, by a mean 1.6 to 1.9 eV a molecule (47% to 57% of the mean size). Their spread doesn't show this error, and how it's shared among the steps is unknown.", "A random 162 steps were searched again on PET-MAD alone, about three times as hard and from another seed. In rev-vdW-DF2 its top was over 0.1 eV lower (about 14% of a typical barrier) in 24, and that much higher in 11. Only 10 of the lower ones were converged saddles that lead to the products, and those were at most 0.5 eV lower.", "As a test of the program alone, VASP made r²SCAN+rVV10 single points on the same structures for 1099 steps of smaller fragments without spin. Its barriers differed from our DFT code's by a mean 0.004 eV (0.6% of their mean size), and by at most 0.03."], "outcome": "On the lowest proposed path DFT couldn't converge this step's saddle, so the barrier is only an estimate, which may be too high or too low. The top is no stationary point: DFT relaxed it with its reacting coordinates held where PET-MAD's path was highest, and with springs on any other bond within the adsorbate that was about to part. ", "reaction_energy_eV": {"rev-vdW-DF2": -1.1, "r²SCAN+rVV10": -1.13, "optB88-vdW": -1.05, "RPBE": -1.09, "range": "0.08 eV, 7% of their mean size (0.08 eV without RPBE)", "signs": "agree"}, "in_rev-vdW-DF2": {"apart": {"ScCp3*": "Sc to 2 Sc; C to 1 Sc (×7); H to 1 Sc (×2)", "ScCp2*": "Sc to 4 Sc and 1 Si; C to 1 Sc (×4); H to 1 Sc (×4)", "(Cp)*": "C to 1 Sc (×5)"}, "at_the_top": {"bonds_to_the_slab_Å": {"Sc1–Sc(s)": [3.46, 3.48], "C6–Sc(s)": [2.79], "C14–Sc(s)": [2.66], "H15–Sc(s)": [2.19], "C22–Sc(s)": [2.53], "C24–Sc(s)": [2.59], "C26–Sc(s)": [2.6], "C28–Sc(s)": [2.53], "C30–Sc(s)": [2.5]}, "own_bonds_Å": {"Sc1–C2": 2.47, "Sc1–C4": 2.45, "C2–C4": 1.41, "Sc1–C6": 2.41, "C4–C6": 1.44, "Sc1–C8": 2.47, "C6–C8": 1.43, "Sc1–C10": 2.47, "C2–C10": 1.42, "C8–C10": 1.41, "Sc1–C12": 2.53, "Sc1–C14": 2.46, "C12–C14": 1.43, "Sc1–C16": 2.43, "C14–C16": 1.43, "Sc1–C18": 2.43, "C16–C18": 1.42, "Sc1–C20": 2.5, "C12–C20": 1.41, "C18–C20": 1.43, "C22–C24": 1.42, "C24–C26": 1.41, "C26–C28": 1.42, "C22–C30": 1.42, "C28–C30": 1.42}, "bader_charge_e": -0.98, "bader_charges_e": {"Sc1": 1.36, "C2": -0.14, "C4": -0.15, "C6": -0.3, "C8": -0.15, "C10": -0.14, "C12": -0.14, "C14": -0.3, "C16": -0.17, "C18": -0.14, "C20": -0.15, "C22": -0.15, "C24": -0.13, "C26": -0.13, "C28": -0.17, "C30": -0.15}, "work_function_eV": {"clean": 2.94, "with_it": 2.9}, "d_band_centre_of_the_bonded_atoms_when_clean_eV": 1.38, "largest_move_of_a_slab_atom_Å": 0.37, "wavenumbers_cm-1": "48i 41 44 58 61 66 77 83 98 102 119 153 190 235 239 241 260 266 299 336 362 586 590 592 593 595 601 687 691 731 733 736 761 768 804 808 809 811 815 821 824 827 833 847 865 869 898 906 949 970 977 980 999 1022 1028 1037 1037 1049 1051 1060 1108 1110 1118 1213 1217 1223 1318 1329 1345 1353 1359 1367 1402 1405 1408 1412 1419 1421 2824 2842 3003 3038 3097 3112 3115 3116 3122 3126 3126 3138 3139 3142 3172"}}, "notes": ["ScCp3* is taken as it lands from the gas, with no full bond from its Sc to the slab. A form with one may be much lower, and may be the one in which it lands on another face.", "Whatever has over nine atoms other than H is in a wider cell than the rest. Each energy is taken against its own cell's clean slab.", "Another path has a saddle in rev-vdW-DF2, at +0.62 eV from this top.", "In RPBE the top lies below the reactants or the products, so the barrier is only the rise to the higher of those."], "doubts": ["Some of these results are doubtful; see the notes after them."], "notes_on_the_results": {"doubts": ["ScCp3* has a ring that lies on the slab, and holds its Sc by only one carbon, so it's well on the way to splitting."]}, "run_times": ["a search for a fragment's poses with the learned potential PET-MAD (119 atoms): 1,237 s on 16 vCPUs (AMD EPYC).", "a search for a step's saddles with the learned potential PET-MAD (119 atoms): 2,094 s on 16 vCPUs (Intel Xeon).", "rev-vdW-DF2 search for a saddle and its ends in our DFT code, with the learned potential PET-MAD choosing the steps (119 atoms): 10,020 s on 16 vCPUs (Intel Xeon).", "rev-vdW-DF2 relaxation of a slab in our DFT code (88 atoms): 95 s on 16 vCPUs (Intel Xeon).", "rev-vdW-DF2 single point on a slab in our DFT code, with a search for lower electronic states, 3 runs (88 to 119 atoms): 34 to 314 s each on 16 vCPUs (AMD EPYC, Intel Xeon).", "r²SCAN+rVV10 single point on a slab in our DFT code, with a search for lower electronic states, 2 runs (88 to 119 atoms): 173 to 285 s each on 16 vCPUs (Intel Xeon).", "optB88-vdW single point on a slab in our DFT code, with a search for lower electronic states, 2 runs (88 to 119 atoms): 49 to 53 s each on 16 vCPUs (AMD EPYC).", "RPBE single point on a slab in our DFT code, with a search for lower electronic states, 2 runs (88 to 119 atoms): 47 to 48 s each on 16 vCPUs (AMD EPYC, Intel Xeon).", "searches for saddles and their ends with a learned potential, and not DFT (119 atoms): 29 s on one shared H100.", "rev-vdW-DF2 force constants of an adsorbate by finite differences in our DFT code, 6 runs (119 atoms): 709 to 2,027 s each on 16 vCPUs (AMD EPYC, Intel Xeon)."]}